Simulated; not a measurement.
{"formula": "Mg8Pt2Ge", "space_group": "Immm", "property": "optical response and colour of a metal", "method": {"name": "r²SCAN", "program": "dft", "known_error": "In our tests on 21 metals, its reflectance near 633 nm missed the measured one by 4 percentage points in the median, but by 19 to 28 in copper, TiN and AuAl₂, and in an earlier test by 38 in VN."}, "notes": ["The spectrum is that of independent particles, without local fields or spin–orbit coupling. The free electrons' damping isn't calculated, but taken as 0.1 eV. The transitions between bands are smeared by 0.1 eV, and their lifetimes, which would smooth peaks and dips, are left out.", "A reflectance is a flat surface's at normal incidence, and the colour is that of its mirror reflection in daylight. They and ε are means over polarisations. The film is free-standing and has that mean ε, and the sunlight is AM1.5G. The sphere is far smaller than the wavelength, and a value for a range is a mean over photon energy. The dip is the lowest clear local minimum from 390 to 750 nm, and its place is only rough.", "The lowest plasmon is taken as the first energy at which ε₁ rises through zero with an ε₂ under 2, or under 5 if that zero is sharp. The strongest peak of energy loss can lie far higher. Over 8 eV ε₁ often grazes zero, so the plasmon can be many eV wide, and another zero could have counted. Its energy hasn't been tested against measurement."], "structure": {"cell": {"a": 4.487, "b": 6.63, "c": 13.753}, "sites": [["Mg", "4g", 0, 0.2904, 0], ["Mg", "4i", 0, 0, 0.1704], ["Mg", "8l", 0, 0.2277, 0.3425], ["Pt", "4j", 0.5, 0, 0.3209], ["Ge", "2b", 0, 0.5, 0.5]], "relaxed_in": "r²SCAN", "starting_structure": "a calculated one from the Alexandria database"}, "values": {"unscreened_plasma_energy_of_free_electrons_eV": 4.96, "least_unscreened_plasma_energy_over_polarisations_eV": 4.5, "polarisation_of_plasmon_and_onset": "along a", "lowest_plasmon_eV": 13.17, "interband_onset_eV": null, "reflectance_percent": {"450 nm": 58, "550 nm": 55, "633 nm": 56, "650 nm": 58}, "permittivity_at_633_nm": {"ε1": -4.4, "ε2": 16}, "dip_in_reflectance": {"wavelength_nm": 580, "reflectance_percent": 54}, "interband_ε2": {"0.5 eV": 64, "0.75 eV": 38, "1 eV": 33, "1.25 eV": 29, "1.5 eV": 23, "2 eV": 16, "3 eV": 13, "5 eV": 4.1}, "plasmonic_quality_−ε1/ε2_at_633_nm": 0.27, "colour_CIELAB": {"L*": 80, "a*": 0, "b*": -2, "C*": 2}, "sunlight_absorbed_by_an_opaque_piece_percent": 35, "daylight_through_a_10_nm_film_percent": 24, "width_of_hyperbolic_range_eV": 0.0, "absorption_of_a_small_sphere_in_water_um2_per_um3": {"400 to 700 nm": 16, "700 to 1350 nm": 5.2}, "mean_interband_ε2_from_800_to_2500_nm": 35}, "ground_state": {"method": "r²SCAN", "program": "dft", "energy_above_hull_meV_per_atom": 67, "magnetic_order": "none"}, "notes_on_the_results": {"notes": ["The free electrons' plasma energy is 4.96 eV (5.5 along a, 4.8 along b and 4.5 along c). The plasmon is given for light polarised along a, where the crystal conducts best. That polarisation's ε₁ first rises through zero at 2.11 eV, but with an ε₂ of 18 that is too damped to count as a plasmon. The lowest zero that is sharp, or has little loss, is the plasmon at 13.17 eV.", "For light polarised along a, the ε₂ of the transitions between bands is already over 1 at 0.3 eV, the lowest energy that is looked at, so no onset is given. A clear window, in which it stays under 1 just above the plasmon, is looked for only where the plasmon lies under 5 eV.", "The absorption of a small sphere of it in water has no strong, clear peak between 0.5 and 5 eV, but rises to 130 μm² per μm³ by 5 eV. The sphere's plasmon needs ε₁ near −3.5 and a small ε₂.", "From 2.11 eV to 2.20 eV, ε₁ is negative for one polarisation and positive for another. But to count as hyperbolic it has to be larger in size than ε₂ in both, and no such range is 0.05 eV wide. Within that stretch it comes nearest at 2.16 eV, where ε is 0.55 + 20i along a, −5.0 + 16i along b and −2.0 + 17i along c.", "The remaining notes are on the crystal's structure and ground state.", "Another structure of this formula, one from Alexandria in space group C2/m, lies 13 meV per atom below the crystal."]}, "run_times": {"this_property": ["r²SCAN single point with independent-particle optics (11 atoms, 320 k-points, 160-point k-mesh for the optics, 137 bands, k·p interpolation between the k-points): 1.8 min on 4 vCPUs (Intel Xeon)."]}}